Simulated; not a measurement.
{"title": "A matched pair for the selective deposition of Ru: Ru(EtCp)₂, with EtI as the inhibitor, on TiN(100) and on Si₃N₄", "precursor": "Ru(EtCp)₂ [bis(ethylcyclopentadienyl)ruthenium]", "inhibitor": "EtI [iodoethane]", "co-reactant": "H₂ [hydrogen]", "series": ["Selective deposition: Ru(EtCp)₂ [bis(ethylcyclopentadienyl)ruthenium], after each inhibitor, on two surfaces. The first is bare TiN(100), and the second is amorphous Si₃N₄ with 4.3 NH₂ and 4.3 NH per nm²"], "method": "Plane-wave PAW DFT, on periodic slabs. Learned potentials quenched any glass and proposed the poses and paths, and r²SCAN+rVV10 refined the lowest, so it gives the structures, bond lengths and charges. The other functionals' energies are single points on those structures, with hybrids only where the slab has a gap. A lower pose or path may exist, and only a few sorts of first reaction were searched. On a layer those were up to three sorts at what is left of the surface, and one attack on the inhibitor.", "known_errors": "Such calculations failed our test of whether they predict a measured selectivity. A kinetic rule, which we fixed beforehand, turned their energies into a call of growth on one surface, on the other, or with no selectivity. It was right for 22 of 50 published cases (44%), where always saying “no selectivity” is right for 25. Of the 25 selective cases it got 6 and had 3 backwards, and it called 9 of the other 25 selective. Where all the functionals agreed it was right for 19 of 38. On 24 further cases it got 11, as does that same guess. This tests the slabs, the energies and that rule together, and says nothing of any one energy's accuracy. The simpler comparisons of rates that are given here weren't tested themselves, and neither they nor the methods' agreement should be read as a forecast of whether or where a film grows. Each surface is one small, ideal patch, which is taken to stay as it is. A rate is that of the most reactive site that was found, however scarce, so a face with few such sites can seem as reactive as one with many. Steps, grain boundaries, dirt, later reactions, the precursor's decomposition in the gas and the growth of nuclei are left out, so a ratio of first steps' rates isn't a film's selectivity. This method's transition states missed our check against measurements: r²SCAN+rVV10 put 18 of 19, mostly of small molecules on silicon and metals, lower against the gas than experiments do, and was off by 0.38 eV on average (76% of their mean size, or 3.7 decades in a rate at 250 °C), and rev-vdW-DF2 by 0.30 eV (59%). A second check judged r²SCAN+rVV10's mean errors by pass marks that we fixed beforehand. Its measurements are mostly of small molecules, and its desorptions mostly of weakly bound ones, near 200 K. The 55 free-energy barriers to desorption from metals were 22% off, mostly too high, which passes, but is no better than guessing one value for all (rev-vdW-DF2 was 30% off, mostly too low, and misses). Without Au and Ag r²SCAN+rVV10's error is 32%, which would miss. The 31 on bare oxides and graphite were 18% off, which passes (rev-vdW-DF2 was 29% off, and misses). The 20 prefactors of desorption were 1.5 decades off, mostly too high, which only just passes, but is no better than guessing one value for all. The 16 free-energy barriers to a first reaction on metals were 26% off, mostly too low, which misses (rev-vdW-DF2 was 26% off, mostly too low, and misses). The 14 free-energy barriers to a layer's decomposition on metals were 51% off, mostly too high, which misses, and is no better than guessing one value for all (rev-vdW-DF2 was 50% off, and misses). The worst was four times too high, in a perfect layer that left its fragments no free site, and 3 more layers gave no value. The 10 chances that a precursor reacts at a collision were 4.2 decades off, too high in 8, which misses, and is no better than guessing one value for all (rev-vdW-DF2 was 4.0 decades off, too high in 8, and misses). About half of those references are our estimates from the dose that saturates a face, whereas the calculation is for its best site. The 12 chances that H₂ or CH₄ reacts at a collision with a metal were 1.6 decades off, too high in 12, which passes (rev-vdW-DF2 was 1.0 decades off, too high in 10, and passes). The 43 full layers' densities were 27% off, which misses. On metals the outcome was right for 42 of 43 molecules that react on heating, and 18 of 27 that leave whole, which misses. Another 5 of its slowest cases hadn't ended. No rate was checked for a precursor of Mo, Ru or Hf, on a native oxide, or for any precursor on a layer. The Si₃N₄ slab isn't in its lowest form. The values here count from the slab as it was prepared, unless they say otherwise.", "definitions": "Energies are electronic ones, in eV, with no zero-point term. A binding energy, a top and a reaction energy count from the surface and the molecule apart, and are negative where they lie lower. A reaction's top is its highest saddle, or what stands in for one, and its products may lie higher still. Its barrier is that top above the whole molecule's bound state, as it's given. No barrier was searched between that state and the gas or a path's start, so the desorption barrier is taken as the binding's size. A reaction's values are those of the site where its path was followed, and its product may lie lower at another. A table of the fastest reaction's rates takes each method's own fastest at each temperature. But on a layer each reaction's way in from the gas was followed too, and gives the top where it's the harder step. A layer's loss counts from the intact layer, with any co-reactant apart. It's that of one of the better-held molecules, so a weaker one may go sooner, and the last ones later. A method that has no value for it is given r²SCAN+rVV10's in the fates. Those and the uptakes are a freshly dosed layer's, before any co-reactant. A star marks what is bound to the surface, and ·H a molecule or ligand that has taken up a hydrogen.", "rates": {"about": "Rates are by transition-state theory, from each named method's energies on r²SCAN+rVV10's structures, with a value for each temperature. The spread is the range of the methods' logarithms. rev-vdW-DF2 and optB88-vdW are close kin, so their agreement shows little. Gases are ideal, with their translation, rigid rotation, symmetry number and spin. Calculated vibrations are r²SCAN+rVV10's harmonic ones, of the whole molecule and of the surface's light atoms that it engages. A small imaginary one counts as real, and any under 50 cm⁻¹ is raised to that. Estimated vibrations come from a rule of ours, which turns a gas's rigid motions into soft vibrations and is fitted to calculated ones, so their prefactors are only typical ones. On 919 calculated states, most of them outside that fit, it misses the free energy's thermal part by 12% on average (about 13-fold in a rate at 280 °C), and by far more with bulky ligands, so it's shifted to match a like calculated state where there is one. For a bulky precursor that is bonded or reacting on an insulator's layer, that shift instead comes from fits of ours to how tightly its structure is held, made on about 4,000 calculated states. With each face left out in turn, they miss those states' thermal part by 5% on average (about threefold in a rate at 250 °C). They're less sure in the most crowded states, and at a top that is no saddle. On a conductor's layer the same fits are used, and are less sure, since they were made on insulators. They're corrected there by half of their mean miss on the clean face, for that precursor or else for others. Every site is taken to cover 0.2 nm², to match the calculated one, to ignore its neighbours and to trap each molecule that strikes it while it's empty. Desorption follows from that by detailed balance. “At once” marks a constant over kT/h, about 10¹³ s⁻¹, where this theory fails and no spread is given. A reaction's rate is how fast an unreacted site is converted for good, if that were its only reaction. A product can fall back until its by-product leaves, or until a further step uses it up, which is assumed to take a second. Only the time that a site spends unreacted is counted, so a rate can exceed that step's. A reaction with no barrier, whose product lies below the bound molecule, is taken straight from the gas, with no wait as that molecule, so its rate is an upper limit. A layer's group that leaves as a molecule counts as lost only once it's in the gas. An H atom that splits off an arriving molecule on a metal is assumed not to return. The rate includes the wait for a molecule, so it can't exceed the collisions, and methods that all reach that limit may still differ on the barrier. Tunnelling, other conformers and a weakly bound molecule's free gliding are left out, so the spread isn't the whole error. These are single steps on an ideal face, and not rates of growth.", "celsius": [150, 250, 350], "pressures_Pa": {"precursor": 10, "inhibitor": 100, "co-reactant": 100}}, "surfaces": {"TiN(100)": {"is": "bare TiN(100)", "work_function_eV": {"r²SCAN+rVV10": 2.79}}, "Si₃N₄": {"is": "amorphous Si₃N₄ with 4.3 NH₂ and 4.3 NH per nm²", "note": "This is one patch of 1.2 nm² of one glass, whose sites differ from each other and from other patches'. Its top has tetrahedra that share an edge, which may be unusually reactive.", "slab's_band_edges_from_the_vacuum_eV": {"r²SCAN+rVV10": {"highest_filled": -4.53, "lowest_empty": -0.76}, "HSE06-D3(BJ)": {"highest_filled": -5.15, "lowest_empty": -0.75}}}}, "precursor_on_the_clean_surfaces": {"TiN(100)": {"cell": "1.16 nm², 104 atoms before the gas, 3×3 k-points and 510 eV", "doubts": ["Some of these results are doubtful; see the notes after them."], "whole_molecule": {"held_by": "no bond or hydrogen bond, going by distances", "shortest_distances_Å": {"its C to the face's Ti": 2.78}, "bader_charge_of_the_bound_molecule_e": -0.08, "binding_energy_eV": {"r²SCAN+rVV10": -1.09, "rev-vdW-DF2": -0.86, "optB88-vdW": -1.1, "spread": "0.24 eV (22%)"}, "vibrations": "calculated", "desorption": {"log10_prefactor_per_second_at_250_C": 17.9, "log10_rate_constant_per_second": {"r²SCAN+rVV10": [5.9, 8.2, 9.8], "rev-vdW-DF2": [8.6, 10.4, 11.6], "optB88-vdW": [5.8, 8.2, 9.7], "spread": [2.8, 2.2, 1.9]}}}, "fastest_reaction_by_r²SCAN+rVV10_at_250_C": {"equation": "Ru(EtCp)₂ → C₁₄H₁₇Ru* + H*, by C–H scission, on the face's metal atoms", "doubts": ["Some of these results are doubtful; see the notes after them."], "sort": "scission of one of its C–H bonds on the face's metal atoms", "lengths_at_its_top_Å": {"C–H, parting": 2.07}, "bader_charge_of_the_gas's_atoms_at_its_end_e": -1.14, "barrier_eV": {"r²SCAN+rVV10": 1.41, "rev-vdW-DF2": 1.35, "optB88-vdW": 1.31, "spread": "0.10 eV (7%)"}, "top_eV": {"r²SCAN+rVV10": 0.33, "rev-vdW-DF2": 0.49, "optB88-vdW": 0.21, "spread": "0.28 eV (85%)"}, "reaction_energy_eV": {"r²SCAN+rVV10": -0.68, "rev-vdW-DF2": -0.2, "optB88-vdW": -0.58, "spread": "0.48 eV (71%)"}, "vibrations": "calculated", "log10_prefactor_per_second_at_250_C": 13.2, "notes_on_the_results": {"doubts": ["By r²SCAN+rVV10 at 250 °C its H could return within a second, so its rate holds only if that H is carried off.", "On its path the molecule comes near its periodic image, so the values include that contact.", "Its reaction energy is that of a lower form of the product, to which no way was calculated."]}}, "log10_rate_of_the_fastest_reaction_per_site_per_second": {"r²SCAN+rVV10": [-3.4, -2.9, -2.6], "rev-vdW-DF2": [-5.3, -4.5, -3.9], "optB88-vdW": [-2.0, -1.8, -1.6], "spread": [3.3, 2.7, 2.3]}, "other_reactions": [{"equation": "Ru(EtCp)₂ → C₁₄H₁₇Ru* + H*, by C–H scission, with the H going to the face's N", "doubts": ["Some of these results are doubtful; see the notes after them."], "r²SCAN+rVV10": {"top_eV": -0.11, "reaction_energy_eV": -0.38}, "notes_on_the_results": {"doubts": ["At 250 °C its product mostly falls back.", "On its path the molecule comes near its periodic image, so the values include that contact."]}}, {"equation": "Ru(EtCp)₂ → Ru(EtCp)* + EtCp*", "r²SCAN+rVV10": {"top_eV": 1.11, "reaction_energy_eV": -1.98}}], "notes_on_the_results": {"doubts": ["The program warned of the electronic state or energy of the bound molecule (density in vacuum)."]}}, "Si₃N₄": {"cell": "1.16 nm², 105 atoms before the gas, 1×1 k-points and 510 eV", "doubts": ["Some of these results are doubtful; see the notes after them."], "whole_molecule": {"held_by": "no bond or hydrogen bond, going by distances", "shortest_distances_Å": {"its H to the face's Si": 2.65}, "bader_charge_of_the_bound_molecule_e": -0.01, "binding_energy_eV": {"r²SCAN+rVV10": -0.91, "rev-vdW-DF2": -0.8, "optB88-vdW": -1.08, "HSE06-D3(BJ)": -1.05, "ωB97M-V": -1.04, "spread": "0.28 eV (31%)"}, "vibrations": "calculated", "desorption": {"log10_prefactor_per_second_at_250_C": 17.6, "log10_rate_constant_per_second": {"r²SCAN+rVV10": [8.0, 9.8, 11.0], "rev-vdW-DF2": [9.3, 10.9, 12.0], "optB88-vdW": [6.0, 8.2, 9.7], "HSE06-D3(BJ)": [6.3, 8.5, 9.9], "ωB97M-V": [6.5, 8.6, 10.0], "spread": [3.3, 2.7, 2.3]}}}, "fastest_reaction_by_r²SCAN+rVV10_at_250_C": {"equation": "N–H* + Ru(EtCp)₂ → N–Ru(EtCp)* + EtCpH", "doubts": ["Some of these results are doubtful; see the notes after them."], "sort": "exchange of its EtCp with the face's N–H", "lengths_at_its_top_Å": {"N–H, parting": 1.43, "H–C, forming": 1.29, "Ru–N, forming": 2.11}, "barrier_eV": {"r²SCAN+rVV10": 2.53, "rev-vdW-DF2": 2.42, "optB88-vdW": 2.37, "HSE06-D3(BJ)": 2.73, "ωB97M-V": 3.03, "spread": "0.66 eV (26%)"}, "top_eV": {"r²SCAN+rVV10": 1.61, "rev-vdW-DF2": 1.62, "optB88-vdW": 1.29, "HSE06-D3(BJ)": 1.68, "ωB97M-V": 1.99, "spread": "0.70 eV (43%)"}, "reaction_energy_with_the_by_product_in_the_gas_eV": {"r²SCAN+rVV10": 1.74, "rev-vdW-DF2": 1.67, "optB88-vdW": 1.47, "HSE06-D3(BJ)": 1.69, "ωB97M-V": 1.82, "spread": "0.35 eV (20%)"}, "desorption_barrier_of_the_by_product_eV": {"r²SCAN+rVV10": 0.66, "rev-vdW-DF2": 0.56, "optB88-vdW": 0.74, "HSE06-D3(BJ)": 0.54, "ωB97M-V": 0.48, "spread": "0.26 eV (39%)"}, "vibrations": "calculated", "log10_prefactor_per_second_at_250_C": 12.3, "notes_on_the_results": {"doubts": ["A stretch of its way has no located saddle, and a higher one may lie there.", "A path with a saddle 0.18 eV lower was passed over, for its poorer product or its other stages."]}}, "log10_rate_of_the_fastest_reaction_per_site_per_second": {"r²SCAN+rVV10": [-20.0, -16.4, -14.0], "rev-vdW-DF2": [-20.1, -16.5, -14.1], "optB88-vdW": [-16.2, -13.4, -11.4], "HSE06-D3(BJ)": [-20.8, -17.1, -14.5], "ωB97M-V": [-24.4, -20.1, -17.0], "spread": [8.2, 6.7, 5.6]}, "notes_on_the_results": {"doubts": ["The bound molecule comes within 2.7 Å of its periodic image, so its energy includes that contact."]}}}, "inhibitor_on_the_clean_surfaces": {"TiN(100)": {"cell": "1.16 nm², 104 atoms before the gas, 3×3 k-points and 510 eV", "whole_molecule": {"held_by": "1 bond between its I and the face's Ti", "shortest_distances_Å": {"its I to the face's Ti": 3.06}, "bader_charge_of_the_bound_molecule_e": -0.04, "binding_energy_eV": {"r²SCAN+rVV10": -0.71, "rev-vdW-DF2": -0.6, "optB88-vdW": -0.7, "spread": "0.11 eV (15%)"}, "vibrations": "calculated", "desorption": {"log10_prefactor_per_second_at_250_C": 16.2, "log10_rate_constant_per_second": {"r²SCAN+rVV10": [8.9, 10.3, 11.2], "rev-vdW-DF2": [10.1, 11.3, 12.1], "optB88-vdW": [8.9, 10.3, 11.2], "spread": [1.2, 1.0, 0.9]}}}, "fastest_reaction_by_r²SCAN+rVV10_at_250_C": {"equation": "EtI → I* + C₂H₅*", "doubts": ["Some of these results are doubtful; see the notes after them."], "sort": "scission of its C–I bond", "bader_charge_of_the_gas's_atoms_at_its_end_e": -1.14, "reaction_energy_eV": {"r²SCAN+rVV10": -2.24, "rev-vdW-DF2": -1.73, "optB88-vdW": -1.95, "spread": "0.51 eV (23%)"}, "vibrations": "calculated", "notes_on_the_results": {"doubts": ["No barrier was found on the path to its product, so its rate is an upper limit."]}}, "log10_rate_of_the_fastest_reaction_per_site_per_second": {"r²SCAN+rVV10": [5.3, 5.3, 5.2], "rev-vdW-DF2": [5.3, 4.8, 2.3], "optB88-vdW": [5.3, 5.3, 4.0], "spread": [0.0, 0.5, 2.9]}, "other_reactions": [{"equation": "EtI → C₂H₄I* + H*, by C–H scission, with the H going to the face's N", "doubts": ["Some of these results are doubtful; see the notes after them."], "r²SCAN+rVV10": {"top_eV": 0.38, "reaction_energy_eV": 0.12}, "notes_on_the_results": {"doubts": ["At 250 °C its product mostly falls back.", "Another proposed path, which might be lower, came to nothing in DFT."]}}]}, "Si₃N₄": {"cell": "1.16 nm², 105 atoms before the gas, 1×1 k-points and 510 eV", "whole_molecule": {"held_by": "no bond or hydrogen bond, going by distances", "shortest_distances_Å": {"its I to the face's H": 2.89}, "bader_charge_of_the_bound_molecule_e": -0.01, "binding_energy_eV": {"r²SCAN+rVV10": -0.6, "rev-vdW-DF2": -0.52, "optB88-vdW": -0.65, "HSE06-D3(BJ)": -0.71, "ωB97M-V": -0.62, "spread": "0.19 eV (32%)"}, "vibrations": "calculated", "desorption": {"log10_prefactor_per_second_at_250_C": 16.4, "log10_rate_constant_per_second": {"r²SCAN+rVV10": [10.5, 11.7, 12.4], "rev-vdW-DF2": [11.4, 12.4, 13.0], "optB88-vdW": [9.9, 11.1, 12.0], "HSE06-D3(BJ)": [9.2, 10.6, 11.5], "ωB97M-V": [10.2, 11.4, 12.2], "spread": [2.2, 1.8, 1.5]}}}, "fastest_reaction_by_r²SCAN+rVV10_at_250_C": {"equation": "N–H* + EtI → N–C₂H₅* + HI", "sort": "exchange of its I with the face's N–H", "lengths_at_its_top_Å": {"N–H, parting": 1.01, "C–I, parting": 2.81, "H–I, forming": 2.98, "C–N, forming": 2.2}, "barrier_eV": {"r²SCAN+rVV10": 1.23, "rev-vdW-DF2": 1.17, "optB88-vdW": 1.17, "HSE06-D3(BJ)": 1.38, "ωB97M-V": 1.48, "spread": "0.31 eV (25%)"}, "top_eV": {"r²SCAN+rVV10": 0.63, "rev-vdW-DF2": 0.65, "optB88-vdW": 0.52, "HSE06-D3(BJ)": 0.67, "ωB97M-V": 0.85, "spread": "0.33 eV (52%)"}, "reaction_energy_with_the_by_product_in_the_gas_eV": {"r²SCAN+rVV10": 0.26, "rev-vdW-DF2": 0.22, "optB88-vdW": 0.2, "HSE06-D3(BJ)": 0.2, "ωB97M-V": 0.18, "spread": "0.08 eV (31%)"}, "vibrations": "calculated", "log10_prefactor_per_second_at_250_C": 12.7}, "log10_rate_of_the_fastest_reaction_per_site_per_second": {"r²SCAN+rVV10": [-7.1, -5.5, -4.4], "rev-vdW-DF2": [-7.4, -5.7, -4.6], "optB88-vdW": [-5.8, -4.5, -3.5], "HSE06-D3(BJ)": [-7.7, -6.0, -4.8], "ωB97M-V": [-9.8, -7.7, -6.2], "spread": [4.0, 3.2, 2.7]}}}, "inhibitor_layers": {"TiN(100)": {"form": "a layer of C₂H₅ and I from EtI, held by C–Ti bonds (EtI → C₂H₅* + I*)", "doubts": ["Some of these results are doubtful; see the notes after them."], "molecules_in_the_cell": 3, "molecules_per_nm2": 1.7, "height_Å": 3.8, "bonds_to_the_face_of_its_largest_fragment": {"C–Ti": {"for_each_molecule": 1.0, "mean_Å": 2.13}}, "share_of_the_face_hidden_from_above": 0.53, "widest_opening_from_above_Å": 5.0, "widest_opening_with_one_missing_Å": 8.2, "energy_of_adding_the_first_eV": {"r²SCAN+rVV10": -2.29, "rev-vdW-DF2": -1.78, "optB88-vdW": -1.99, "spread": "0.51 eV (22%)"}, "loss_by_heat": {"equation": "C₂H₅* → C₂H₄ + H*", "doubts": ["Some of these results are doubtful; see the notes after them."], "top_eV": {"r²SCAN+rVV10": 1.34, "rev-vdW-DF2": 1.21, "optB88-vdW": 1.2, "spread": "0.14 eV (10%)"}, "reaction_energy_with_the_by_product_in_the_gas_eV": {"r²SCAN+rVV10": 1.78, "rev-vdW-DF2": 1.58, "optB88-vdW": 1.63, "spread": "0.20 eV (11%)"}, "vibrations": "calculated", "log10_rate_per_molecule_per_second": {"r²SCAN+rVV10": [-2.4, 1.0, 3.1], "rev-vdW-DF2": [-0.3, 2.5, 4.2], "optB88-vdW": [-0.7, 2.3, 4.2], "spread": [2.1, 1.5, 1.1]}, "notes_on_the_results": {"doubts": ["The layer is crowded, in that its weakest molecule gains 0.3 eV less than a lone one in r²SCAN+rVV10. Any one molecule's loss can relieve that, so a fast loss may only thin the layer."]}}, "loss_by_H₂": {"equation": "C₂H₅* + H₂ → C₂H₆ + H*", "doubts": ["Some of these results are doubtful; see the notes after them."], "top_eV": {"r²SCAN+rVV10": 0.41, "rev-vdW-DF2": 0.43, "optB88-vdW": 0.5, "spread": "0.09 eV (22%)"}, "reaction_energy_with_the_by_product_in_the_gas_eV": {"r²SCAN+rVV10": -0.04, "rev-vdW-DF2": -0.06, "optB88-vdW": 0.03, "spread": "0.09 eV"}, "vibrations": "calculated", "log10_rate_per_molecule_per_second": {"r²SCAN+rVV10": [-2.2, -1.2, -0.5], "rev-vdW-DF2": [-2.4, -1.4, -0.6], "optB88-vdW": [-3.2, -2.0, -1.2], "spread": [1.0, 0.8, 0.7]}, "notes_on_the_results": {"doubts": ["The layer is crowded, in that its weakest molecule gains 0.3 eV less than a lone one in r²SCAN+rVV10. Any one molecule's loss can relieve that, so a fast loss may only thin the layer."]}}, "notes_on_the_results": {"doubts": ["The program warned of the cell with 1 molecule (density in vacuum).", "The program warned of the cell with 2 molecules (density in vacuum).", "The program warned of the cell with 3 molecules (density in vacuum).", "The program warned of the cell with 4 molecules (density in vacuum)."]}}, "Si₃N₄": {"form": "a layer of C₂H₅ from EtI, held by C–N bonds, in place of some of the face's H (EtI + H* → C₂H₅* + HI)", "molecules_in_the_cell": 6, "molecules_per_nm2": 5.2, "height_Å": 2.8, "bonds_to_the_face": {"C–N": {"for_each_molecule": 1.0, "mean_Å": 1.46}}, "share_of_the_face_hidden_from_above": 0.79, "widest_opening_from_above_Å": 2.7, "widest_opening_with_one_missing_Å": 3.1, "face's_protons_left_in_the_cell": {"N–H": 9}, "energy_of_adding_the_first_eV": {"r²SCAN+rVV10": 0.18, "rev-vdW-DF2": 0.14, "optB88-vdW": 0.08, "HSE06-D3(BJ)": 0.11, "ωB97M-V": 0.08, "spread": "0.10 eV (56%)"}, "notes_on_the_results": {"doubts": ["By r²SCAN+rVV10 this form wouldn't be taken up in 100 s at 100 Pa and then stay for a second, between 100 and 300 °C, so the layer may not form.", "At 200 °C, with the inhibitor at 100 Pa and what it gives off at 0.1 Pa, this layer's free energy is about 0.3 eV a cell above that of a layer of 1 molecule, by r²SCAN+rVV10 and a lone molecule's thermal terms. So it would fill only with more of the inhibitor, or less of that gas."]}}}, "precursor_on_a_full_layer": {"TiN(100)": {"note": "These take the layer as given, though r²SCAN+rVV10 doesn't show it to stay at 250 or 350 °C.", "cell": "1.78 nm², with 184 atoms in the slab and its layer, 2×2 k-points and a cutoff of 510 eV", "not_searched": ["The clean face's reaction Ru(EtCp)₂ → Ru(EtCp)* + EtCp* wasn't searched here.", "The clean face's reaction Ru(EtCp)₂ → C₁₄H₁₇Ru* + H*, by C–H scission, with the H going to the face's N wasn't searched here.", "The products of scission of one of its C–H bonds on the face's metal atoms didn't keep their bonds as DFT relaxed them."], "whole_molecule": {"held_by": "bonding of its C to the face's Ti", "shortest_distances_Å": {"its C to the face's Ti": 2.65}, "height_of_its_Ru_above_the_undisturbed_layer's_highest_heavy_atom_Å": 1.7, "bader_charge_of_the_bound_molecule_e": 0.01, "binding_energy_eV": {"r²SCAN+rVV10": -1.62, "rev-vdW-DF2": -1.4, "optB88-vdW": -1.71, "spread": "0.31 eV (19%)"}, "vibrations": "estimated", "desorption": {"log10_prefactor_per_second_at_250_C": 18.3, "log10_rate_constant_per_second": {"r²SCAN+rVV10": [-0.3, 3.3, 5.7], "rev-vdW-DF2": [2.4, 5.4, 7.5], "optB88-vdW": [-1.3, 2.5, 5.0], "spread": [3.7, 2.9, 2.5]}}}, "fastest_reaction_by_r²SCAN+rVV10_at_250_C": {"equation": "[I]* + Ru(EtCp)₂ → EtCp* + [I]Ru(EtCp), where the inhibitor's group is in square brackets", "sort": "an attack at the I that anchors the inhibitor, with a ligand going to the face's Ti", "reaction_energy_with_the_by_product_in_the_gas_eV": {"r²SCAN+rVV10": 2.0, "rev-vdW-DF2": 1.99, "optB88-vdW": 1.8, "spread": "0.20 eV (10%)"}, "vibrations": "estimated", "notes_on_the_results": {"doubts": ["Its energy rises all the way to its products, with no transition state.", "In the learned potential its products didn't keep the equation's bonds while they lay together on the surface, so only their energy apart is given."]}}, "log10_rate_of_the_fastest_reaction_per_site_per_second": {"r²SCAN+rVV10": [-25.2, -17.1, -13.2], "rev-vdW-DF2": [-22.5, -16.2, -13.1], "optB88-vdW": [-23.8, -16.0, -11.6], "spread": [2.7, 1.1, 1.6]}}, "Si₃N₄": "It wasn't calculated, since this layer isn't shown to stay at any of these temperatures, by any of the methods."}, "precursor_on_a_layer_with_one_molecule_missing": {"TiN(100)": {"note": "These take the layer as given, though r²SCAN+rVV10 doesn't show it to stay at 250 or 350 °C.", "cell": "1.78 nm², with 176 atoms in the slab and its layer, 2×2 k-points and a cutoff of 510 eV", "not_searched": ["The clean face's reaction Ru(EtCp)₂ → Ru(EtCp)* + EtCp* wasn't searched here.", "The clean face's reaction Ru(EtCp)₂ → C₁₄H₁₇Ru* + H*, by C–H scission, with the H going to the face's N wasn't searched here.", "The products of scission of one of its C–H bonds on the face's metal atoms didn't keep their bonds as DFT relaxed them."], "whole_molecule": {"held_by": "no bond or hydrogen bond, going by distances", "shortest_distances_Å": {"its H to the face's Ti": 2.33}, "height_of_its_Ru_above_the_undisturbed_layer's_highest_heavy_atom_Å": 1.8, "bader_charge_of_the_bound_molecule_e": -0.01, "binding_energy_eV": {"r²SCAN+rVV10": -1.54, "rev-vdW-DF2": -1.34, "optB88-vdW": -1.62, "spread": "0.28 eV (18%)"}, "vibrations": "estimated", "desorption": {"log10_prefactor_per_second_at_250_C": 18.2, "log10_rate_constant_per_second": {"r²SCAN+rVV10": [1.2, 4.5, 6.7], "rev-vdW-DF2": [3.6, 6.4, 8.3], "optB88-vdW": [0.3, 3.7, 6.0], "spread": [3.3, 2.7, 2.3]}}}, "fastest_reaction_by_r²SCAN+rVV10_at_250_C": {"equation": "[I]* + Ru(EtCp)₂ → EtCp* + [I]Ru(EtCp)*, where the inhibitor's group is in square brackets", "doubts": ["Some of these results are doubtful; see the notes after them."], "sort": "an attack at the I that anchors the inhibitor, with a ligand going to the face's Ti", "lengths_at_its_top_Å": {"Ru–C, parting": 2.54, "Ru–I, forming": 3.47, "C–Ti, forming": 2.55}, "barrier_eV": {"r²SCAN+rVV10": 2.04, "rev-vdW-DF2": 2.0, "optB88-vdW": 1.95, "spread": "0.09 eV (4%)"}, "top_eV": {"r²SCAN+rVV10": 0.49, "rev-vdW-DF2": 0.66, "optB88-vdW": 0.33, "spread": "0.33 eV (67%)"}, "vibrations": "estimated", "log10_prefactor_per_second_at_250_C": 13.6, "notes_on_the_results": {"doubts": ["By r²SCAN+rVV10 at 250 °C its product mostly falls back, so its rate rests on the assumed further step, and would be higher if that is quicker."]}}, "log10_rate_of_the_fastest_reaction_per_site_per_second": {"r²SCAN+rVV10": [-14.3, -12.0, -12.1], "rev-vdW-DF2": [-14.2, -13.6, -13.6], "optB88-vdW": [-13.6, -11.0, -11.0], "spread": [0.7, 2.6, 2.6]}}, "Si₃N₄": "It wasn't calculated, since this layer isn't shown to stay at any of these temperatures, by any of the methods."}, "comparison": {"about": "These are calculated steps on ideal slabs, and no forecast of whether or where a film grows, even where the methods agree. A rule that we built on such steps called 22 of 50 published cases of selective deposition rightly (44%), where always saying “no selectivity” gets 25. What follows comes from the same states as the rates above. The precursor's uptake is how often an empty site gains it for at least a second. Where the bound molecule stays that long, every collision is assumed to count, less any that a calculated saddle before that state turns back. Otherwise it's the collisions times the chance of its likeliest reaction that leaves its central atom there. It has a range where a product can fall back or carry that atom off, or where the whole molecule, if it ignored its neighbours, would fill most sites but leaves within a second, as the further step that uses that state up takes a second or no time. Where r²SCAN+rVV10 has a by-product leave within that second, its calculated exit is the further step, and gives no range. By our own criterion the inhibitor stays where a lone molecule takes the layer's form within 100 s at 100 Pa, and then can't return to the gas within a second. A form that loses an H to a metal, or an acidic one to a bare metallic nitride's N or a metal's adsorbed O (whose hop to the metal is assumed), stays instead unless it's over 0.2 eV uphill in free energy, with that H adsorbed or gone as H₂ at 0.1 Pa, and always where we lack the H's energy. The layer is then taken to be complete, unless heat removes one of its molecules, or takes one over the top of a scission on a metal (other than a β hydrogen's), within a second, which may only thin it, and the precursor then has no rate. Nor has it where a form that wouldn't last crosses such a top, or loses one of two fragments other than H, sooner than it returns to the gas. Otherwise, where no form stays the surface is taken to be clean, though a few molecules may still break there, and where only another form does, whose layer wasn't calculated, the precursor has no rate. A layer is full by our own cut-off on what a further molecule gains, and a missing molecule's site is as it was before the inhibitor came. Further bonds, cross-links and reactions of a molecule's leftover ligands are left out, and only a few sorts of loss were searched. A form that has given off a by-product is assumed not to return, though on a hydroxylated oxide it might, by taking a neighbouring OH's proton.", "the_inhibitor's_fate": {"TiN(100)": {"r²SCAN+rVV10": ["stays", "thins or decomposes", "thins or decomposes"], "rev-vdW-DF2": ["stays", "thins or decomposes", "thins or decomposes"], "optB88-vdW": ["stays", "thins or decomposes", "thins or decomposes"]}, "Si₃N₄": {"r²SCAN+rVV10": ["reacts too slowly to stay", "reacts too slowly to stay", "reacts too slowly to stay"], "rev-vdW-DF2": ["reacts too slowly to stay", "reacts too slowly to stay", "reacts too slowly to stay"], "optB88-vdW": ["reacts too slowly to stay", "reacts too slowly to stay", "reacts too slowly to stay"], "HSE06-D3(BJ)": ["reacts too slowly to stay", "reacts too slowly to stay", "reacts too slowly to stay"], "ωB97M-V": ["reacts too slowly to stay", "reacts too slowly to stay", "reacts too slowly to stay"]}}, "log10_of_the_precursor's_uptake_on_TiN(100)_over_that_on_Si₃N₄": {"without the inhibitor": {"r²SCAN+rVV10": ["16.6 to 21.8", "13.5 to 17.7", "11.4 to 15.0"], "rev-vdW-DF2": ["14.8 to 18.7", "12.1 to 15.2", "10.2 to 12.9"], "optB88-vdW": ["14.2 to 17.1", "11.6 to 13.9", "9.8 to 11.8"], "spread": [4.7, 3.8, 3.2]}}, "at_250_C": {"the inhibitor": "By r²SCAN+rVV10, on TiN(100) the inhibitor thins or decomposes, and on Si₃N₄ it reacts too slowly to stay. On TiN(100) heat removes a better-held molecule of the layer in about 10^-1 s (C₂H₅* → C₂H₄ + H*, +1.8 eV), which may only thin it, as it's crowded. What that leaves can differ from the calculated gap. On TiN(100) H₂ removes a better-held molecule of the layer in about 10^1 s (C₂H₅* + H₂ → C₂H₆ + H*, +0.0 eV), which may only thin it, as it's crowded. What that leaves can differ from the calculated gap.", "without the inhibitor": "By r²SCAN+rVV10, on TiN(100) the precursor is taken up by reacting (Ru(EtCp)₂ → C₁₄H₁₇Ru* + H*, by C–H scission, on the face's metal atoms), at about 10^-3 s⁻¹, or at about 10^1 s⁻¹ if the product of another path (Ru(EtCp)₂ → C₁₄H₁₇Ru* + H*, by C–H scission, with the H going to the face's N), which can fall back, is used up at once. On TiN(100) that holds only if the H that it loses doesn't return. On Si₃N₄ the precursor is taken up by reacting (N–H* + Ru(EtCp)₂ → N–Ru(EtCp)* + EtCpH), at under 10^-10 s⁻¹. On Si₃N₄ part of that reaction's way has no calculated top, so the rate may be too high. On Si₃N₄ that reaction may have an easier way than the one that is given, so the rate may be too low. Its calculated uptake is at least tenfold faster on TiN(100) by all 3 methods."}}, "run_times": {"about": "Measured hours of all the calculations that this pair draws on, most of which other records share. A card is a GPU.", "programs": ["dft", "dft", "PET-MAD-S 1.6.0", "dft-python", "simple-dftd3 1.7"], "r²SCAN+rVV10": {"core_hours": 2188.01, "card_hours": 0.56}, "rev-vdW-DF2": {"core_hours": 137.1}, "optB88-vdW": {"core_hours": 148.34}, "HSE06-D3(BJ)": {"core_hours": 9.97, "card_hours": 0.04}, "ωB97M-V": {"core_hours": 28.44, "card_hours": 0.07}, "searches, and other runs": {"core_hours": 510.96, "card_hours": 0.22}}}